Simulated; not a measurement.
{"formula": "Li2IrO3", "space_group": "C2/c", "property": "band gap", "method": {"name": "HSE06, without phonons or spin–orbit coupling, but for the values that name the coupling", "program": "dft", "known_error": "We have no test on such crystals, and in our tests on nine compounds of Pd, Pt or Ir without moments, none an oxide, fluoride or chloride, HSE06 missed the measured gap by 0.3 eV on average, either way."}, "notes": ["In our tests on eight semiconductors of Ru or Ir, HSE06's gaps were 0.3 eV wider than measured on average, and r²SCAN's were the nearer in six.", "HSE06's band edges were sought on its k-mesh, at points where the ground state's bands lie at or near their edges, and where its own levels pointed to a narrower gap. So a place that symmetry doesn't fix is usually taken from those bands, and is only rough.", "The change that spin–orbit coupling makes to the gap is from HSE06 made self-consistent with it.", "Coordinates of k are in the reciprocal axes of the conventional cell."], "structure": {"cell": {"a": 5.875, "b": 8.089, "c": 9.289, "beta": 105.73}, "sites": [["Li", "8f", 0.0723, 0.1171, 0.4065], ["Li", "8f", 0.2453, 0.1396, 0.7444], ["Ir", "8f", 0.0762, 0.3888, 0.9234], ["O", "8f", 0.0835, 0.3621, 0.4118], ["O", "8f", 0.1019, 0.1423, 0.9203], ["O", "8f", 0.2265, 0.3909, 0.7537]], "relaxed_in": "r²SCAN", "starting_structure": "a calculated one from the Materials Project"}, "values": {"band_gap_eV": 1.7, "gap_type": "indirect, but nearly direct", "valence_top_at": "near k = (0.51, 0, 0.12)", "conduction_bottom_at": "near k = (0, 0.55, 0)", "least_direct_gap_eV": 1.73, "least_direct_gap_at": "zone-boundary point k = (0.5, 0.5, 0)", "band_gap_with_spin_orbit_eV": 1.55, "least_direct_gap_with_spin_orbit_eV": 1.58}, "measured": ["Measured on Li2IrO3 (C2/m): band gap 0.34 eV (optical conductivity onset)."], "ground_state": {"method": "r²SCAN", "program": "dft", "energy_above_hull_meV_per_atom": 0, "band_gap_eV": 0.62, "band_gap_with_spin_orbit_eV": 0.57, "magnetic_order": "none"}, "notes_on_the_results": {"notes": ["The remaining notes are on the crystal's structure and ground state.", "The crystal's relaxation began in space group Fddd with 24 atoms in the primitive cell, and didn't keep that symmetry."]}, "run_times": {"this_property": ["HSE06 single point with band energies, 2 runs (24 atoms): 35 s (18 k-points, bands at 4 k-points) and 87 s (75 k-points, bands at 9 k-points) on 16 vCPUs (Intel Xeon).", "HSE06 single point with band energies (24 atoms, 75 k-points, bands at 9 k-points): 8.0 min on 16 vCPUs (Intel Xeon).", "HSE06+SOC single point with band energies (24 atoms, 18 k-points, bands at 4 k-points): 5.8 min on 16 vCPUs (Intel Xeon).", "Together these used 4.2 vCPU-hours."]}}